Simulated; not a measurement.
{"formula": "CaCoN3", "space_group": "Pmma", "property": "orbital make-up of the electronic states", "method": {"name": "r²SCAN, with Löwdin's projections of the states", "program": "our DFT code", "known_error": "In our tests on 61 crystals, our DFT code and VASP agreed within 0.05 eV on a centre and 1 point on a share nine times in ten, but another choice of orbitals often changes a share by 10 to 60% of itself, and typically moves a centre by 0.1 eV, or by 0.3 for an early metal's d and 0.7 for a metal's p."}, "notes": ["Our DFT code projects the states on free atoms' orbitals, made orthogonal by Löwdin's method, and our own script averages over energy, so counts and shares are approximate.", "A shell's centre is the mean energy of the middle 80% of its filled states, over all its element's atoms, and its marks are the means around their 10% and 90% points. Its count includes its share of the bonds, so a formally empty shell has one too.", "What a shell has below the lowest energy that is counted, as in the 2s bands of N, O and F, is left out, so its count can be short.", "Energies are from the Fermi level, and states are counted down to −12 eV. A shell may have gaps between its marks, so its centre is a mean and needn't be a level. Weight in a distant band can pull a mark far out, and the centre too.", "Densities of states are of both spins, and are converged to about 5%, except beside narrow peaks and in dips. Those at the Fermi level are averaged over about 0.1 eV, so beside a steep edge they take in its tail.", "The rest of the states lies in shells that aren't named, such as most elements' outer s, or in no orbital, as between the atoms. Most metals' empty p shells aren't projected on, so their neighbours' counts and shares take in part of that weight.", "The empty d shell of Ca is projected on for the shares, and not for the counts.", "The d shell of Ca is wide enough to take in part of the neighbours' states, so its weight at the Fermi level can be too high.", "The remaining notes are on the crystal's structure and ground state.", "r²SCAN can give a metal moments that are too large, or that the real one lacks, and can choose the wrong order."], "caution": "The crystal's structure or ground state is in some doubt; see the notes after the results.", "structure": {"cell": {"a": 5.763, "b": 3.399, "c": 7.088}, "sites": [["Ca", "2e", 0.25, 0, 0.1723], ["Co", "2f", 0.25, 0.5, 0.8469], ["N", "2b", 0, 0.5, 0], ["N", "2f", 0.25, 0.5, 0.4386], ["N", "2f", 0.25, 0.5, 0.6015]], "relaxed_in": "r²SCAN", "starting_structure": "a calculated one from the Alexandria database"}, "values": {"filled_shells": {"Co 3d": {"electrons_per_atom": 7.3, "centre_eV": -3.24, "lower_mark_eV": -5.9, "upper_mark_eV": -1.4}, "N 2p": {"electrons_per_atom": 3.6, "centre_eV": -5.89, "lower_mark_eV": -8.6, "upper_mark_eV": -1.6}}, "states_at_the_fermi_level_per_eV_per_atom": 0.27, "mean_states_per_eV_per_atom_in_ranges_from_the_fermi_level": {"−1.5 to 0 eV": 0.29, "−0.3 to 0 eV": 0.2, "0 to 0.3 eV": 0.36, "0 to 1.5 eV": 0.52}, "shares_at_the_fermi_level_percent": {"N 2p": 45, "Co 3d": 39, "Ca 3d": 10, "the rest": 7}, "states_at_the_fermi_level_per_eV_per_atom_of_its_element": {"Ca 3d": 0.13, "Co 3d": 0.53, "N 2p": 0.2}}, "ground_state": {"method": "r²SCAN", "program": "our DFT code", "energy_above_hull_meV_per_atom": 49, "magnetic_order": "antiferromagnetic"}, "notes_on_the_results": {"notes": ["Within 1.5 eV of the Fermi level the density of states, per eV and atom and averaged over about 0.1 eV, is highest (0.82) at +0.95 eV. It stays above half of that from +0.58 to +1.48 eV. Within 1.5 eV of the Fermi level it is lowest (0.056) at −1.00 eV.", "The remaining notes are on the crystal's structure and ground state.", "Another structure of this formula, one from OQMD in space group C2/m, lies 20 meV per atom below the crystal.", "Without a U, r²SCAN may turn an insulating nitride with moments into a metal: in our tests HSE06 opened a gap of over 0.3 eV in 12 of 40 such metals."]}, "run_times": {"this_property": ["Our DFT code, r²SCAN single point with density of states, 2 runs (20 atoms, 6×6×6 k-mesh, 1,452-point k-mesh for the density of states, spin-polarised): 66 to 79 s each on 16 vCPUs (AMD EPYC).", "Of these, the runs added for the analysis of the shells (methods run: r²SCAN) used 21 vCPU-minutes.", "Of these, the runs added for the analysis of the Fermi level (methods run: r²SCAN) used 18 vCPU-minutes.", "A calculation may also rest on runs that weren't added for it."]}}